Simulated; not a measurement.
{"formula": "CsKMgH4", "space_group": "Cmcm", "property": "electric field gradients and quadrupole couplings", "method": {"name": "r²SCAN", "program": "dft", "known_error": "In our tests on 74 crystals, 83 quadrupole couplings of various elements lay typically 10% from the measured ones, and within 25% four times in five, though small ones can be far off."}, "notes": ["The gradients are for atoms at rest. Vzz is the tensor's principal value of largest size. A coupling is the size of eQVzz/h, for the isotope's tabulated quadrupole moment Q (Stone, IAEA, INDC(NDS)-0833, 2021). A site's number counts its element's sites in the structure's order.", "Our tests had no ²H.", "The remaining notes are on the crystal's structure and ground state.", "The gap in r²SCAN is typically 20 to 30% too narrow, by our tests."], "caution": "Some of these results are doubtful; see the notes after them.", "values": {"sites": {"Cs": {"Vzz_1e21_V_per_m2": 2.16, "asymmetry": 0.85, "isotope": "133Cs", "quadrupole_coupling_size_MHz": 0.179, "highest_NQR_line_MHz": 0.035}, "K": {"Vzz_1e21_V_per_m2": 0.83, "asymmetry": 0.31, "isotope": "39K", "quadrupole_coupling_size_MHz": 1.21, "highest_NQR_line_MHz": 0.612}, "Mg": {"Vzz_1e21_V_per_m2": -1.57, "asymmetry": 0.0, "Vzz_axis": "along b (towards a neighbouring H)", "isotope": "25Mg", "quadrupole_coupling_size_MHz": 7.56, "highest_NQR_line_MHz": 2.27}, "H1": {"Vzz_1e21_V_per_m2": 0.22, "asymmetry": 0.25, "isotope": "2H", "quadrupole_coupling_size_MHz": 0.015, "highest_NQR_line_MHz": 0.012}, "H2": {"Vzz_1e21_V_per_m2": 0.31, "asymmetry": 0.16, "isotope": "2H", "quadrupole_coupling_size_MHz": 0.021, "highest_NQR_line_MHz": 0.017}, "H3": {"Vzz_1e21_V_per_m2": 0.37, "asymmetry": 0.08, "isotope": "2H", "quadrupole_coupling_size_MHz": 0.026, "highest_NQR_line_MHz": 0.02}}}, "structure": {"cell": {"a": 5.906, "b": 14.502, "c": 5.89}, "sites": [["Cs", "4c", 0, 0.096, 0.25], ["K", "4c", 0, 0.3788, 0.25], ["Mg", "4c", 0, 0.749, 0.25], ["H", "4c", 0, 0.6117, 0.25], ["H", "4c", 0, 0.8823, 0.25], ["H", "8d", 0.25, 0.25, 0]], "relaxed_in": "r²SCAN", "starting_structure": "a calculated one from the Alexandria database"}, "ground_state": {"method": "r²SCAN", "program": "dft", "energy_above_hull_meV_per_atom": 21, "magnetic_order": "none"}, "notes_on_the_results": {"notes": ["Where the asymmetry is near 1, Vzz's sign and axis say little."]}, "run_times": {"this_property": ["r²SCAN single point with electric field gradients (14 atoms, 160 k-points): 7 s on 4 vCPUs (Intel Xeon)."]}}